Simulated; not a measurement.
{"film": "amorphous Ta₃N₅", "guest": "Tl", "method": "Plane-wave PAW DFT in our DFT code, at Γ, in fixed periodic cells with one added atom of the guest. Many starts were proposed by a learned potential, and r²SCAN found every structure here, with a cutoff of 330 eV, coarse grids and a held total spin. Energies are single points at those structures, with a free spin and the program's search for lower electronic states, in r²SCAN, r²SCAN+rVV10 and PBEsol at 570 eV, and in HSE06 and DD-PBE0 at 510 eV. (The cutoffs are smooth, and the program's warnings quote their upper ends, 10% higher.) Another method may prefer another site, spin or path than r²SCAN's. DD-PBE0 is PBE0 with 1/ε∞ of exact exchange, here 0.11. A full shell with a wide gap was tested for a magnetic state only in r²SCAN. There is no spin–orbit coupling, and no thermal or zero-point term. A cell's highest filled and lowest empty Kohn–Sham levels are given where they lie at the guest, shifted for its images, which can put them outside the gap.", "cells": "The film is modelled by 5 periodic cells, with no surface, which were chosen from 8 for a low energy and a wide gap. They were quenched from the melt, with springs to keep hot anions from pairing: 3 by the learned potential NEP89, under 1 GPa, at a median of about 40 K/ps and 2 by the learned potential PET-MAD-S 1.6 at a median of about 300 K/ps. The learned potential PET-MAD-S 1.6 then annealed each briefly and kept whichever of 230 or more local disturbances lowered it, and r²SCAN+rVV10 relaxed it to zero stress. This record uses 2 of them.", "check_against_measurements": "We found no measured energy of solution or charge level to check these against. Ten ions' bonds in silica, two silicate glasses and As₂Se₃ were a mean of 3.7% from those in X-ray absorption, and mostly too long, which missed our mark of 3%. The measured ions have compensating charges nearby, which these lack, and six are in a glass of another composition.", "known_errors": "Cells scatter by a median 0.14 eV, and in 10 trials another seed's first search moved the stablest energy by a mean of 0.15 eV (each about 6% of a typical one), and at worst by 0.65 eV. In cells four times as large, 9 energies at charge +1 moved by a mean of 0.02 eV (about 1%), 16 at +2 by 0.10 eV (2%), and 10 at higher charges by 0.25 eV (5%), and at worst by 0.53 eV. About a tenth of charged sites have a potential that is centred away from the guest, and can be further off. VASP's r²SCAN, at the same structures, differed from 21 energies of solution by a mean of 0.04 eV (1.5%). A search twice as hard found a site over 0.1 eV lower for 16 of 81 charges, and ended that much higher for 3. Real films have rarer and deeper sites, and other defects, than a few small cells do, and their density may differ.", "film_alone": {"atoms_in_a_cell": {"N": 70, "Ta": 42}, "density_g_per_cm3": 10.28, "r²SCAN_permittivity_at_Γ_as_a_median_of_three_cells": {"static": 42.15, "optical": 8.98}, "gap_at_Γ_eV": {"r²SCAN": 1.71, "r²SCAN+rVV10": 1.7, "PBEsol": 1.41, "HSE06": 2.33, "DD-PBE0": 2.14}}, "definitions": "An energy of solution is that of moving one atom from its own crystal (hcp Tl, relaxed in each semilocal method on a dense mesh), or from the vacuum, to the lowest site found in a cell. Any electrons go to or from the middle of that method's gap. A real contact sets another Fermi level, and each eV higher adds the charge × 1 eV, so a negative energy needn't mean that the metal dissolves. A charge is the whole cell's, and needn't be the guest's oxidation state. Its images are corrected by Kumagai and Oba's scheme. Charges from 0 to +3 were tried. A learned potential relaxed over 100 starts in a cell, in its voids and its bonds, and at each charge r²SCAN relaxed the lowest few and some others. In cell 2 r²SCAN also started from low sites found there for Rb. The guest replaces no atom, so a slow reaction with the film could end lower. A charge has values only if r²SCAN leaves no loose electron, hole or spin in the film in at least half of the cells, though the film's own bonds may take up or give a pair of electrons. A level under 0 or over the gap lies in a band. Two of the film's atoms count as bonded up to 0.33 Å over their covalent radii's sum, unless both are Si, Ge, B or P and they share two or more N, O or C neighbours. A bond is listed as broken or made only if their distance also changes by over 0.5 Å, and a metal's contacts with metals, Si or Ge aren't listed.", "stablest_charge_at_mid-gap": {"r²SCAN": "+1", "r²SCAN+rVV10": "+1", "PBEsol": "+1", "HSE06": "+1", "DD-PBE0": "+1"}, "its_mean_energy_of_solution_eV": {"from_its_crystal": {"r²SCAN": -0.06, "r²SCAN+rVV10": -0.4, "PBEsol": -0.34}, "from_the_free_atom": {"r²SCAN": -2.14, "r²SCAN+rVV10": -2.75, "PBEsol": -2.72, "HSE06": -1.99, "DD-PBE0": -1.88}}, "references'_moments_μB": {"the_free_atom": 1.0}, "mean_charge_levels_over_the_valence_edge_eV": {"r²SCAN": {"+3/+1": 0.67}, "r²SCAN+rVV10": {"+3/+1": 0.67}, "PBEsol": {"+3/+1": 0.58}, "HSE06": {"+3/+1": 1.15}, "DD-PBE0": {"+3/+1": 0.98}}, "methods_agree_on": {"the_stablest_charge": true, "the_sign_from_its_crystal": true, "the_sign_from_the_free_atom": true}, "by_charge": {"+1": {"mean_from_its_crystal_eV": {"r²SCAN": -0.06, "r²SCAN+rVV10": -0.4, "PBEsol": -0.34}, "mean_from_the_free_atom_eV": {"r²SCAN": -2.14, "r²SCAN+rVV10": -2.75, "PBEsol": -2.72, "HSE06": -1.99, "DD-PBE0": -1.88}, "r²SCAN_lowest_sites": {"cell 1": {"from_its_crystal_eV": 0.03, "charge_correction_in_that_eV": 0.06, "film's_bonds_changed": "none", "neighbours_Å": "N 2.48, N 2.56, N 2.72", "guest's_Bader_charge_e": 0.67, "cell's_moment_μB": 0, "atoms_within_3.6_Å_of_the_guest_xyz": "N 1.98 0.31 -1.46; N -0.66 -1.88 1.62; N -1.91 1.39 -1.34; N 1.25 2.42 0.52; N -2.48 0.47 1.61; N -2.49 -1.36 -0.99; Ta -3.11 0.32 -0.25; N 2.22 0.27 2.53; Ta 0.19 -3.37 0.77; Ta 2.49 2.24 -1.02; Ta 2.84 -1.50 -1.42; Ta -1.59 -0.92 3.04"}, "cell 2": {"from_its_crystal_eV": -0.15, "charge_correction_in_that_eV": 0.02, "film's_bonds_changed": {"broken": {"Ta–N": 2}, "made": {"Ta–N": 3}}, "neighbours_Å": "N 2.48, N 2.64", "guest's_Bader_charge_e": 0.68, "cell's_moment_μB": 0, "atoms_within_3.6_Å_of_the_guest_xyz": "N 1.91 -1.18 1.06; N 0.76 1.09 2.28; N -1.39 -2.41 -0.36; N -0.61 2.77 -0.04; N -2.94 0.29 0.04; N 0.48 0.97 -2.79; N 0.90 -2.11 -1.96; N 2.60 1.54 0.20; Ta -0.98 2.35 -1.90; Ta -2.76 -1.63 1.01; N -2.10 -0.63 2.57; Ta -0.13 2.78 1.97; Ta 0.25 -0.87 -3.32; Ta 2.73 0.60 2.02; Ta 0.45 -3.40 -0.40; N -1.80 -0.89 -2.92"}}}, "+2": {"mean_from_its_crystal_eV": {"r²SCAN": 0.29, "r²SCAN+rVV10": -0.06, "PBEsol": 0.0}, "mean_from_the_free_atom_eV": {"r²SCAN": -1.8, "r²SCAN+rVV10": -2.41, "PBEsol": -2.39, "HSE06": -1.72, "DD-PBE0": -1.55}, "r²SCAN_lowest_sites": {"cell 1": {"from_its_crystal_eV": 0.17, "charge_correction_in_that_eV": 0.2, "film's_bonds_changed": "none", "neighbours_Å": "N 2.33, N 2.40, N 2.56, N 2.75", "guest's_Bader_charge_e": 0.93, "cell's_moment_μB": 1.0, "guest's_Hirshfeld_moment_μB": 0.24, "highest_filled_level": {"over_the_film's_valence_edge_eV": 0.61, "share_on_the_guest": 0.23}, "lowest_empty_level": {"over_the_film's_valence_edge_eV": 0.98, "share_on_the_guest": 0.23}, "atoms_within_3.6_Å_of_the_guest_xyz": "N 1.90 0.28 -1.32; N -0.59 -1.75 1.54; N -1.78 1.38 -1.22; N 1.24 2.38 0.61; N -2.42 -1.34 -0.91; N -2.42 0.51 1.68; Ta -3.07 0.35 -0.16; N 2.25 0.29 2.61; Ta 0.25 -3.37 0.84; Ta 2.87 -1.51 -1.31; Ta 2.54 2.23 -0.95; Ta -1.50 -0.88 3.10"}, "cell 2": {"from_its_crystal_eV": 0.4, "charge_correction_in_that_eV": 0.1, "film's_bonds_changed": {"broken": {"Ta–N": 2}, "made": {"Ta–N": 4}}, "neighbours_Å": "N 2.31, N 2.54, N 2.57, N 2.71", "guest's_Bader_charge_e": 0.94, "cell's_moment_μB": 1.0, "guest's_Hirshfeld_moment_μB": 0.26, "lowest_empty_level": {"over_the_film's_valence_edge_eV": 0.65, "share_on_the_guest": 0.25}, "atoms_within_3.6_Å_of_the_guest_xyz": "N 0.91 1.03 1.86; N -0.22 2.47 -0.52; N 2.05 -1.42 0.60; N -2.68 0.16 -0.35; N -1.16 -2.47 -0.72; N -1.90 -0.74 2.18; N 2.80 1.37 -0.21; Ta -2.60 -1.72 0.63; N 0.61 -1.27 2.99; Ta -0.70 2.26 -2.34; Ta 2.88 0.46 1.61; N 0.69 0.89 -3.16; Ta 0.03 2.92 1.69; N 1.22 -2.08 -2.37; Ta 0.76 -3.19 -0.82; N -1.91 2.06 2.13"}}}, "+3": {"mean_from_its_crystal_eV": {"r²SCAN": 0.3, "r²SCAN+rVV10": -0.04, "PBEsol": -0.08}, "mean_from_the_free_atom_eV": {"r²SCAN": -1.78, "r²SCAN+rVV10": -2.39, "PBEsol": -2.46, "HSE06": -1.96, "DD-PBE0": -1.69}, "r²SCAN_lowest_sites": {"cell 1": {"from_its_crystal_eV": 0.1, "charge_correction_in_that_eV": 0.42, "film's_bonds_changed": "none", "neighbours_Å": "N 2.18, N 2.23, N 2.35, N 2.57", "guest's_Bader_charge_e": 1.27, "cell's_moment_μB": 0, "atoms_within_3.6_Å_of_the_guest_xyz": "N 1.90 0.42 -0.99; N -0.37 -1.39 1.70; N -1.55 1.54 -0.87; N -2.24 -1.10 -0.62; N 1.34 2.55 0.91; Ta -2.97 0.58 0.15; N -2.28 0.75 1.95; N -0.84 -3.23 -0.50; Ta 0.42 -3.17 1.14; Ta 3.01 -1.32 -1.01; N 1.89 -2.86 -0.66"}, "cell 2": {"from_its_crystal_eV": 0.51, "charge_correction_in_that_eV": 0.19, "film's_bonds_changed": {"broken": {"Ta–N": 3}, "made": {"N–N": 1, "Ta–N": 4}}, "neighbours_Å": "N 2.56, N 2.59, N 2.62", "guest's_Bader_charge_e": 0.7, "cell's_moment_μB": 0, "atoms_within_3.6_Å_of_the_guest_xyz": "N 0.79 0.20 2.43; N -0.52 2.54 -0.16; N 1.84 -1.66 0.85; N 2.52 1.20 0.11; N -1.34 -2.54 -0.37; N -2.94 0.12 -0.05; N 0.48 0.85 -2.87; Ta -0.95 2.22 -1.97; N 1.00 -2.15 -2.07; N 0.49 -1.07 3.04; Ta 0.57 -3.22 -0.47; N -2.12 -0.74 2.49; Ta -2.79 -1.73 0.93; Ta 2.81 0.43 1.93; Ta 0.26 -0.98 -3.42"}}}}, "charges_with_no_value": {"0": "In r²SCAN an electron lies in the film, away from the guest, in most or all of the cells."}, "notes_on_the_results": {"doubts": ["At charge +3 in cell 2, in r²SCAN, r²SCAN+rVV10, PBEsol, HSE06 and DD-PBE0, a hole lies in the film, or in a new bond between its anions."]}, "run_times": ["the guest's starting places, by geometry alone, 2 runs: 7 to 8 s each on 4 vCPUs (AMD EPYC 9755).", "relaxations with a learned potential, and not DFT, 16 runs (113 atoms): 7 to 23 s each on one shared H100.", "relaxations at each charge, in r²SCAN at the searches' cutoff, in our DFT code, 2 runs (113 atoms): 82 to 89 s each on one H100.", "single points in r²SCAN, then r²SCAN+rVV10, then PBEsol, with the search for lower states, in our DFT code, 8 runs (112 to 113 atoms): 168 to 889 s each on 8 vCPUs (AMD EPYC, AMD EPYC 9755).", "single points in HSE06, then DD-PBE0, with the search for lower states, in our DFT code, 2 runs (112 atoms): 21 to 22 s each on one H200.", "relaxations of the film with the guest taken out, in r²SCAN at the searches' cutoff, in our DFT code, 3 runs (112 atoms): 217 to 375 s each on 4 vCPUs (AMD EPYC 9755).", "single points in HSE06, then DD-PBE0, with the search for lower states, in our DFT code, 6 runs (113 atoms): 18 to 56 s each on one H100.", "relaxations at each charge, in r²SCAN at the searches' cutoff, in our DFT code, 3 runs (113 atoms): 55 to 155 s each on 4 vCPUs (AMD EPYC 9755).", "single points in r²SCAN, with the search for lower states, in our DFT code, 2 runs (112 atoms): 132 to 541 s each on 8 vCPUs (AMD EPYC 9755).", "the free atom in r²SCAN, in our DFT code (1 atoms): 1,729 s on 8 vCPUs (Intel Xeon).", "the free atom in r²SCAN+rVV10, in our DFT code (1 atoms): 663 s on 8 vCPUs (AMD EPYC).", "the free atom in PBEsol, in our DFT code (1 atoms): 1,357 s on 8 vCPUs (Intel Xeon).", "the free atom in HSE06, in our DFT code (1 atoms): 475 s on 8 vCPUs (Intel Xeon).", "the free atom in DD-PBE0, in our DFT code (1 atoms): 362 s on 8 vCPUs (AMD EPYC 9755).", "the guest's own crystal, relaxed in r²SCAN, in our DFT code (2 atoms): 27 s on 8 vCPUs (AMD EPYC).", "the guest's own crystal, relaxed in r²SCAN+rVV10, in our DFT code (2 atoms): 35 s on 8 vCPUs (Intel Xeon).", "the guest's own crystal, relaxed in PBEsol, in our DFT code (2 atoms): 21 s on 8 vCPUs (Intel Xeon)."]}